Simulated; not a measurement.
{"formula": "La6US12", "space_group": "R-3", "property": "spin–orbit splittings at the band edges", "method": {"name": "r²SCAN with spin–orbit coupling", "program": "dft", "known_error": "In our tests on 11 semiconductors with no atom heavier than tellurium, r²SCAN's split-off energies were typically 5% under the measured ones (in Carrier and Wei, arXiv:cond-mat/0403409), while its gaps are usually too narrow, and its spin splittings have had only one test against measurement (Sakano et al., arXiv:1205.3005)."}, "notes": ["The bands, and so the gap, were made self-consistent with spin–orbit coupling, with no atom moved.", "The crystal has an inversion, which with time reversal keeps every level twofold, so no band's spins are split.", "Coordinates of k are in the reciprocal axes of the conventional cell.", "The remaining notes are on the crystal's structure and ground state.", "With spin–orbit coupling a gap in r²SCAN+rVV10 is usually too narrow, so it needn't be nearer the real one than the gap without."], "caution": "The crystal's structure or ground state is in some doubt; see the notes after the results.", "values": {"r²SCAN_gap_without_the_coupling_eV": 0.93, "r²SCAN_gap_with_the_coupling_eV": 0.78, "valence_top_at": "near k = (0.11, 0.33, 0.23)", "conduction_bottom_at": "zone-boundary point k = (0, 1, 0.5)", "valence_spin_splitting_meV": 0, "valence_spin_splitting_coefficient_α_eV_Å": 0, "conduction_spin_splitting_meV": 0, "conduction_spin_splitting_coefficient_α_eV_Å": 0}, "structure": {"cell": {"a": 12.327, "c": 11.819}, "sites": [["La", "18f", 0.0466, 0.266, 0.6384], ["U", "3a", 0, 0, 0], ["S", "18f", 0.0338, 0.2212, 0.3985], ["S", "18f", 0.0531, 0.1958, 0.8847]], "relaxed_in": "r²SCAN+rVV10", "starting_structure": "a calculated one from the Alexandria database"}, "ground_state": {"method": "r²SCAN+rVV10", "program": "dft", "energy_above_hull_meV_per_atom": 77, "magnetic_order": "none"}, "notes_on_the_results": {"notes": ["Without the coupling, neither edge is a threefold level that lies clear of the other bands, so no split-off energy is given.", "The remaining notes are on the crystal's structure and ground state.", "At its size, the gap in r²SCAN+rVV10 is typically 20 to 40% too narrow, by our tests, and can be under half the real one."]}, "run_times": {"this_property": ["r²SCAN single point (19 atoms, 3×3×3 k-mesh): 15 s on 4 vCPUs (Intel Xeon).", "r²SCAN single point (19 atoms, 100 k-points): 16 s on 16 vCPUs (Intel Xeon).", "r²SCAN single point with band energies, 2 runs (19 atoms, 54 k-points): 10 s (bands at 19 k-points) and 26 s (bands at 62 k-points) on 16 vCPUs (Intel Xeon).", "r²SCAN+SOC single point with band energies (19 atoms, 54 k-points, with a search for the band edges over many further k-points): 42 s on 16 vCPUs (Intel Xeon).", "Together these used 26 vCPU-minutes."]}}